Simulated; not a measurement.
{"formula": "C15H11NO4", "space_group": "P-1", "property": "effective masses", "method": {"name": "r²SCAN+rVV10 without spin–orbit coupling or phonons, as the bare bands' conductivity masses, averaged over each edge's carriers at 300 K", "program": "The DFT code and BoltzTraP2 26.3.1"}, "notes": ["A carrier's mass is the harmonic mean over directions.", "The distance to the next band is the least at one k-point, among the states within 0.1 eV of the edge.", "Values are capped at 50 mₑ. A heavier mass is only rough, and the interpolation's noise can make it far too light.", "Coordinates of k are in the reciprocal axes of the conventional cell.", "The remaining notes are on the crystal's structure and ground state.", "In a crystal of molecules, the gap in r²SCAN+rVV10 was typically 35 to 45% narrower than by G₀W₀ in our tests."], "structure": {"cell": {"a": 7.452, "b": 8.137, "c": 10.425, "alpha": 67.84, "beta": 79.98, "gamma": 75.67}, "sites": [["C", "2i", 0.0377, 0.4423, 0.204], ["C", "2i", 0.0503, 0.5275, 0.2948], ["C", "2i", 0.1105, 0.3845, 0.6507], ["C", "2i", 0.1342, 0.5518, 0.8337], ["C", "2i", 0.2035, 0.0373, 0.989], ["C", "2i", 0.2343, 0.8341, 0.427], ["C", "2i", 0.2391, 0.9903, 0.1259], ["C", "2i", 0.2614, 0.9827, 0.4712], ["C", "2i", 0.2852, 0.3769, 0.6872], ["C", "2i", 0.285, 0.9229, 0.9149], ["C", "2i", 0.2942, 0.4595, 0.7808], ["C", "2i", 0.3553, 0.8264, 0.1923], ["C", "2i", 0.4011, 0.7597, 0.98], ["C", "2i", 0.4334, 0.7116, 0.1176], ["C", "2i", 0.4498, 0.302, 0.6098], ["H", "2i", 0.1055, 0.3202, 0.5778], ["H", "2i", 0.1051, 0.8808, 0.3771], ["H", "2i", 0.1632, 0.3714, 0.1624], ["H", "2i", 0.1105, 0.1639, 0.9405], ["H", "2i", 0.1471, 0.6183, 0.9033], ["H", "2i", 0.1846, 0.5206, 0.3251], ["H", "2i", 0.1763, 0.0811, 0.1823], ["H", "2i", 0.2174, 0.7191, 0.5219], ["H", "2i", 0.2585, 0.9592, 0.8076], ["H", "2i", 0.3863, 0.1782, 0.4197], ["H", "2i", 0.4653, 0.6666, 0.9257], ["O", "2i", 0.1862, 1.0014, 0.5793], ["O", "2i", 0.3684, 0.0902, 0.3801], ["O", "2i", 0.4386, 0.3145, 0.4889], ["O", "2i", 0.4621, 0.4593, 0.8187], ["N", "2i", 0.3849, 0.7771, 0.3338]], "relaxed_in": "r²SCAN+rVV10", "starting_structure": "a measured one from the Crystallography Open Database"}, "values": {"electron_mass_mₑ": 3.8, "electron_masses_by_direction_mₑ": {"at 15° from the normal to the ab plane": 2.4, "at 14° from a": 3.2, "at 15° from b": 13}, "electron_density_of_states_mass_mₑ": 4.1, "effective_density_of_conduction_states_at_300_K_per_cm3": 2.1e+20, "conduction_bottom_at": "zone-boundary point k = (0.5, 0.5, 0.5)", "distance_to_the_next_conduction_band_eV": 0.18, "hole_mass_mₑ": 3.4, "hole_masses_by_direction_mₑ": {"at 4° from a": 1.4, "at 3° from [01−1]": 5.2, "at 21° from [1−1−1]": "over 50"}, "hole_density_of_states_mass_mₑ": 5.5, "effective_density_of_valence_states_at_300_K_per_cm3": 3.2e+20, "valence_top_at": "zone-boundary point k = (0.5, 0, 0)", "distance_to_the_next_valence_band_eV": 0.3}, "ground_state": {"method": "r²SCAN+rVV10", "program": "dft", "energy_above_hull_meV_per_atom": 225, "magnetic_order": "none"}, "notes_on_the_results": {"notes": ["The valence band comes within 0.02 eV of its top at the zone-boundary point k = (0.5, 0.5, 0.5) too.", "Holes, whose edge lies at the zone-boundary point k = (0.5, 0, 0): 1.43 mₑ at 4° from a, 5.21 at 3° from [01−1] and 1700 at 21° from [1−1−1], with a harmonic mean of 3.36. Their band comes within 0.02 eV of that edge at the zone-boundary point k = (0.5, 0.5, 0.5), where the gap counts as direct. Their density-of-states mass, with all bands and valleys, is 5.49 mₑ. At the edge's own wavevector, the next band lies 0.55 eV lower. Among the states within 0.1 eV of the edge, that vertical distance falls to about 0.30 eV."], "on_the_method": {"known_error": "We have no test on crystals of molecules or on bands as narrow as its electrons' and holes', whose masses depend strongly on the functional, and whose real carriers often hop as small polarons."}}, "run_times": {"this_property": ["r²SCAN+rVV10 single point with band energies, 5 runs (62 atoms, 18 k-points): from 23 s (bands at 275 k-points) to 89 s (bands at 320 k-points) on 16 vCPUs, summing to 4.7 min.", "BoltzTraP2, band interpolation and Boltzmann transport (62 atoms, 4 bands, 564 irreducible k-points): 5 s on 4 vCPUs (AMD EPYC).", "Together these used 75 vCPU-minutes."]}}